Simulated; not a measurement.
{"formula": "Sc6ZnIn5", "space_group": "Cmmm", "property": "a calculation that gave no result", "of": {"calculation": "magnetocrystalline anisotropy", "settings": {"functional": "r2SCAN", "self-consistent": false}}, "method": {"name": "magnetocrystalline anisotropy, for the crystal as relaxed in r²SCAN", "program": "dft"}, "notes": ["The remaining notes are on the crystal's structure and ground state.", "r²SCAN can give a metal moments that are too large, or that the real one lacks, and can choose the wrong order."], "structure": {"cell": {"a": 4.519, "b": 13.579, "c": 8.47}, "sites": [["Sc", "4k", 0, 0, 0.2421], ["Sc", "8n", 0, 0.3353, 0.2451], ["Zn", "2b", 0.5, 0, 0], ["In", "2c", 0.5, 0, 0.5], ["In", "4i", 0, 0.1638, 0], ["In", "4j", 0, 0.1668, 0.5]], "relaxed_in": "r²SCAN", "starting_structure": "a calculated one from the Alexandria database"}, "ground_state": {"method": "r²SCAN", "program": "dft", "energy_above_hull_meV_per_atom": 18, "magnetic_order": "antiferromagnetic"}, "notes_on_the_results": {"notes": ["The anisotropy is not settled, since the spins' response to spin–orbit coupling could not be solved."]}, "run_times": {"this_calculation": ["r²SCAN single point with force-theorem magnetic anisotropy, stopped by an error (12 atoms, 144 k-points, spin-polarised): 96 s on 16 vCPUs (AMD EPYC)."]}}